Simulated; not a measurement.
{"formula": "Ga2TiO5", "space_group": "P2_1", "property": "effective masses", "method": {"name": "r²SCAN without spin–orbit coupling or phonons, as the bare bands' conductivity masses, averaged over each edge's carriers at 300 K", "program": "The DFT code and BoltzTraP2 26.3.1", "known_error": "In our tests against HSE06 with spin–orbit coupling, r²SCAN's mean masses were 8% off for the electrons of 12 semiconductors and 13% off for the holes of nine, which were mostly too light."}, "notes": ["A carrier's mass is the harmonic mean over directions.", "The distance to the next band is the least at one k-point, among the states within 0.1 eV of the edge.", "The remaining notes are on the crystal's structure and ground state.", "In a wide-gap oxide of Ti, V, Nb, Ta, Mo or W, the gap in r²SCAN is typically 0 to 15% below the measured edge of absorption, by our tests."], "values": {"electron_mass_mₑ": 2.8, "electron_masses_by_direction_mₑ": {"along b": 2.1, "at 12° from [101]": 3.0, "at 8° from [10−1]": 4.1}, "electron_density_of_states_mass_mₑ": 2.7, "effective_density_of_conduction_states_at_300_K_per_cm3": 1.1e+20, "conduction_bottom_at": "Γ", "distance_to_the_next_conduction_band_eV": 0.13, "hole_mass_mₑ": 2.3, "hole_masses_by_direction_mₑ": {"along b": 1.6, "at 13° from [101]": 2.4, "at 8° from [10−1]": 4.3}, "hole_density_of_states_mass_mₑ": 2.5, "effective_density_of_valence_states_at_300_K_per_cm3": 1e+20, "valence_top_at": "Γ", "distance_to_the_next_valence_band_eV": 0.06}, "structure": {"cell": {"a": 5.217, "b": 9.892, "c": 7.319, "beta": 110.52}, "sites": [["Ga", "2a", 0.1212, 0, 0.4047], ["Ga", "2a", 0.223, 0.3113, 0.9298], ["Ga", "2a", 0.223, 0.6852, 0.9313], ["Ga", "2a", 0.2285, 0.6831, 0.4321], ["Ti", "2a", 0.1407, 0.9992, 0.9091], ["Ti", "2a", 0.2408, 0.3109, 0.4349], ["O", "2a", 0.0151, 0.4988, 0.3729], ["O", "2a", 0.0124, 0.5014, 0.8841], ["O", "2a", 0.1115, 0.683, 0.1555], ["O", "2a", 0.1316, 0.3336, 0.6558], ["O", "2a", 0.1237, 0.3224, 0.1577], ["O", "2a", 0.1131, 0.6744, 0.6511], ["O", "2a", 0.3988, 0.1346, 0.4788], ["O", "2a", 0.4067, 0.1308, 0.9737], ["O", "2a", 0.4027, 0.8662, 0.972], ["O", "2a", 0.4024, 0.865, 0.4802]], "relaxed_in": "r²SCAN", "starting_structure": "a calculated one from the Materials Project"}, "ground_state": {"method": "r²SCAN", "program": "dft", "energy_above_hull_meV_per_atom": 40, "magnetic_order": "none"}, "run_times": {"this_property": ["r²SCAN single point with band energies, 5 runs (32 atoms, 36 k-points): from 24 s (bands at 52 k-points) to 97 s (bands at 320 k-points) on 16 vCPUs (AMD EPYC), summing to 5.8 min.", "BoltzTraP2, band interpolation and Boltzmann transport (32 atoms, 15 bands, 498 irreducible k-points): 7 s on 4 vCPUs (Intel Xeon).", "Together these used 93 vCPU-minutes."]}}